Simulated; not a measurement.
{"formula": "Ni2TiGa", "space_group": "Fm-3m", "property": "relaxed structure and ground state", "method": {"name": "PBE0", "program": "dft", "in_general": "The crystal is relaxed with density functional theory in a plane-wave PAW code, using PBE0, a hybrid functional with a quarter of exact exchange, with spin. DFT starts from a learned potential's guess (PET-MAD or PET-OMat) where that lies near the starting structure, and from the starting structure too where the guess goes far. A few collinear magnetic orders are tried wherever a moment survives, and the relaxation keeps the starting symmetry unless such an order lowers it. All this is at 0 K, for perfectly ordered crystals, without zero-point energy, spin–orbit coupling, a Hubbard U or long-range dispersion forces. Here r²SCAN relaxes each crystal first and searches its magnetic orders. PBE0 then relaxes it again on a coarser k-mesh, and its energy is corrected to the usual mesh by the change that r²SCAN shows between the two. In HSE06, where we tested it, that leaves an error of about 2 meV per atom in an insulator, and up to 20 in a metal. Where both functionals give a crystal no moments and a gap of over 0.15 eV, and r²SCAN shows that the coarser mesh displaces its structure, that is corrected in the same way.", "caveats": ["Elemental Ni's magnetic order and energy are in doubt, since its d orbitals have several states. In our tests in HSE06, a ferromagnet of lower symmetry lay 0.05 eV per atom below the cubic one that was compared."]}, "notes": ["PBE0 began from r²SCAN's result, and ran on a coarser k-mesh. Its energy is corrected to the usual mesh by the change that r²SCAN shows between the two, which in a metal leaves it uncertain by 5 to 20 meV per atom.", "Elemental Ni's magnetic order and energy are in doubt, since its d orbitals have several states. In our tests in HSE06, a ferromagnet of lower symmetry lay 0.05 eV per atom below the cubic one that was compared."], "values": {"volume_Å3_per_atom": 12.4, "density_g_per_cm3": 7.87, "band_gap_eV": 0.0, "magnetic_order": "ferromagnetic", "net_spin_moment_μB_per_formula_unit": 0.69, "largest_atomic_spin_moment_μB": 0.22}, "structure": {"cell": {"a": 5.832}, "sites": [["Ni", "8c", 0.25, 0.25, 0.25], ["Ti", "4a", 0, 0, 0], ["Ga", "4b", 0.5, 0.5, 0.5]], "relaxed_in": "PBE0", "starting_structure": "a measured one from the Crystallography Open Database", "before_relaxation": {"space_group": "Fm-3m", "cell": {"a": 5.88}, "sites": [["Ni", "8c", 0.25, 0.25, 0.25], ["Ti", "4a", 0, 0, 0], ["Ga", "4b", 0.5, 0.5, 0.5]]}}, "measured": ["Measured at an unlisted temperature: a = 5.880 Å (Dopovidi Akademii Nauk Ukrains'koi RSR, page 1329, 1962; COD 1522461). The relaxed volume is 2.4% smaller."], "notes_on_the_results": {"notes": ["Relaxed Ni₂TiGa: space group Fm-3m, 4 atoms in the primitive cell, 12.40 Å³ per atom, 7.87 g/cm³", "Neighbours: Ni has 4 Ga at 2.53 Å, 4 Ti at 2.53 Å and 6 Ni at 2.92 Å. Ti has 8 Ni at 2.53 Å and 6 Ga at 2.92 Å. Ga has 8 Ni at 2.53 Å and 6 Ti at 2.92 Å.", "Formation energy: −0.573 eV per atom, from fcc Ni (space group Fm-3m, antiferromagnetic in the lowest state that our search found in PBE0, unlike the real metal), ω-Ti (space group P6/mmm; PBE0 puts this form 12 meV per atom lower than hcp Ti) and α-Ga (space group Cmce).", "Magnetism: ferromagnetic, with a net moment of 0.69 μB per formula unit (μ₀M = 0.161 T). The moments within atomic spheres, whose radii are about 0.4 of each atom's shortest bond and so grow with it, are Ni 0.22, Ti 0.19 μB. r²SCAN gives smaller moments or none. These came from a start with parallel high spins in PBE0, which ended 9 meV per atom below its run from r²SCAN's state, before any atom moved. Opposed spins of that size weren't tried, so they may lie lower.", "The d or f electrons can settle in several states. Started with a U on them, they end 7 meV per atom lower than from the usual start, before PBE0 moves any atom, and that state is given. The U itself isn't in the result. In a metal so small a difference may come from the coarse k-mesh, so the other state may be the lower.", "r²SCAN had relaxed the crystal to 12.40 Å³ per atom.", "Band gap (PBE0): none, so it is a metal."]}, "run_times": {"this_calculation": ["r²SCAN single point, 22 runs: from 3 s (4 atoms, 9×9×9 k-mesh, light settings) to 17 s (4 atoms, 16×16×16 k-mesh, spin-polarised) on 4 vCPUs, summing to 2.9 min.", "r²SCAN relaxation, 2 runs (4 atoms, 4 steps): 4 s (9×9×9 k-mesh) and 10 s (16×16×16 k-mesh) on 4 vCPUs (AMD EPYC).", "PBE0 single point, 3 runs (4 atoms, 432 k-points): from 37 s to 78 s (spin-polarised) on 16 vCPUs (AMD EPYC), summing to 3.2 min.", "PBE0 relaxation, 2 runs (4 atoms, 432 k-points, 2 steps): 32 s and 85 s (spin-polarised) on 16 vCPUs (AMD EPYC).", "Together these used 95 vCPU-minutes."]}}